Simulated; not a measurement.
{"series": "The residual resistivity of ZrN (rock salt) with Mo on sites of Zr", "what_changes": "their number", "about": "These values are gathered from the members' own records, and the series may have further members that aren't given here. A pair of members is compared in the methods that have both. The methods disagree on it if two put it in opposite orders, each by more than any stated margin, and it's otherwise too close to tell if one is within that margin. Signs are counted likewise. A percentage is null where the mean size is within the margin. Agreement between methods doesn't show that they're right.", "quantities": [{"quantity": "the residual resistivity, in µΩ·cm", "methods_and_checks": ["The Kubo–Greenwood formula on plane-wave DFT in VASP, with our own extrapolation from an added scattering rate η to none, in three random supercells of about 200 sites, with their atoms at rest after relaxations by a learned potential and then PBEsol. The cells' scatter leaves a value unsure by several per cent or more, in all the methods alike, so close members' order is unsure. We didn't calculate whether a crystal would hold so much disorder. We compared about 680 of our results with about 3 defects for each 100 sites, in PBEsol, with the dilute limit by another method and program, which they needn't match exactly. In hosts with ample carriers, about 530 defects with no spin gave a median of 0.99 times that limit, with four fifths between 0.78 and 1.22 times, and all between 0.3 and 2.5. Another 70 weak scatterers, whose limit is under 5 µΩ·cm, gave 0.8 to 2.3 times, and 34 that were run with spin 0.2 to 1.9. In semimetals and other hosts with few carriers, 46 gave 0.1 to 3.3 times. That leaves out the cases that we call unresolved and ten whose guests lay in another place, and no larger amount was compared. The functionals share these errors, so their spread is no bound on them. This method narrowly passed its lab check on crystals. r²SCAN (or PBEsol, for three with moments) was off by a factor of 1.32 on average, where our limit for passing is 1.35, against the measured residual resistivities of 21 crystals with 2 to 26% of vacancies or solutes. It gave 0.6 to 1.3 times the measured value, but 3.5 times for one nitride whose perfect crystal is unstable. It put in the right order all ten pairs that differ only in amount, and whose measured values differ by over 20%. None had interstitials or exchanged atoms, and none was of NiAl, TiN, Ru, Mo, Rh or Ir."], "members": [{"member": "2.9 for each 100 of all its sites, which is 6% of its Zr sites", "r²SCAN": 27.2, "PBEsol": 25.6, "LDA": 25.5}, {"member": "12.0 for each 100 of all its sites, which is 24% of its Zr sites", "r²SCAN": 256.0, "PBEsol": 201.0, "LDA": 197.0}], "agreement": {"margin": 2.0, "all methods": {"on_each_member's_sign": {"agree": 2, "disagree": 0}, "on_each_pair's_order": {"agree": 1, "disagree": 0}}, "PBEsol against r²SCAN": {"on_each_member's_sign": {"agree": 2, "disagree": 0}, "on_each_pair's_order": {"agree": 1, "disagree": 0}, "mean_difference": -28.3, "mean_absolute_difference_as_percent_of_the_mean_size": 20.0, "mean_absolute_difference_in_changes_between_members_as_percent_of_their_mean_size": 23.3}, "LDA against r²SCAN": {"on_each_member's_sign": {"agree": 2, "disagree": 0}, "on_each_pair's_order": {"agree": 1, "disagree": 0}, "mean_difference": -30.4, "mean_absolute_difference_as_percent_of_the_mean_size": 21.4, "mean_absolute_difference_in_changes_between_members_as_percent_of_their_mean_size": 25.0}}}]}